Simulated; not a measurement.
{"formula": "Ta3O6N", "space_group": "Cm", "property": "elastic stiffness", "method": {"name": "r²SCAN, from the stresses under strains of about 1% with the atoms relaxed, at 0 K", "program": "dft", "known_error": "In our tests of r²SCAN on semiconductors and insulators without moments, the bulk modulus was typically 6% from the measured one (167 crystals), and the shear modulus 4%, mostly too high (57)."}, "notes": ["The constants are the independent ones, in Voigt's notation, with x along a and y in the plane of a and b.", "The first three moduli are a polycrystal's, as Hill's means of Reuss's and Voigt's bounds, and they give the sound speeds and the Debye temperature. The hydrostatic bulk modulus is a single crystal's, in the limit of zero pressure. The minimum conductivity is Cahill's estimate of what vibrations alone would carry in the same solid fully disordered, at high temperature, and isn't the crystal's.", "An elastically stable crystal can still have unstable vibrations.", "The values leave out spin–orbit coupling.", "The remaining notes are on the crystal's structure and ground state.", "The gap in r²SCAN is typically 20 to 30% too narrow, by our tests."], "values": {"bulk_modulus_GPa": 214, "shear_modulus_GPa": 82.9, "young_modulus_GPa": 220, "poisson_ratio": 0.33, "elastically_stable": true, "elastic_constants_GPa": {"C11": 398, "C12": 144, "C13": 98.8, "C22": 399, "C23": 108, "C33": 431, "C44": 57.1, "C55": 58.1, "C66": 52.4, "C15": 0.1, "C25": 4.0, "C35": 2.8, "C46": -2.4}, "density_g_per_cm3": 7.89, "hydrostatic_bulk_modulus_GPa": 214, "bulk_modulus_bounds_GPa": [214, 214], "shear_modulus_bounds_GPa": [73.7, 92.1], "universal_anisotropy_index": 1.2, "bulk_over_shear_modulus": 2.58, "young_moduli_along_x_y_z_GPa": [338, 334, 392], "linear_compressibilities_along_x_y_z_per_TPa": [1.57, 1.52, 1.58], "longitudinal_sound_speed_km_per_s": 6.42, "transverse_sound_speed_km_per_s": 3.24, "mean_sound_speed_km_per_s": 3.63, "debye_temperature_K": 452, "minimum_lattice_thermal_conductivity_W_per_m_K": 1.3}, "structure": {"cell": {"a": 20.724, "b": 3.855, "c": 11.924, "beta": 120}, "sites": [["Ta", "2a", 0, 0, 0], ["Ta", "2a", 0.0238, 0, 0.7457], ["Ta", "2a", 0.1027, 0, 0.3717], ["Ta", "2a", 0.2098, 0, 0.7411], ["Ta", "2a", 0.6284, 0, 0.0036], ["Ta", "2a", 0.7354, 0, 0.3705], ["Ta", "2a", 0.8113, 0, 0.0002], ["Ta", "2a", 0.8391, 0, 0.7391], ["Ta", "2a", 0.9199, 0, 0.373], ["O", "2a", 0.0184, 0, 0.3846], ["O", "2a", 0.0474, 0, 0.1844], ["O", "2a", 0.1269, 0, 0.7587], ["O", "2a", 0.1661, 0, 0.5629], ["O", "2a", 0.2104, 0, 0.37], ["O", "2a", 0.2946, 0, 0.9596], ["O", "2a", 0.3216, 0, 0.7477], ["O", "2a", 0.4187, 0, 0.3721], ["O", "2a", 0.5175, 0, 0.0019], ["O", "2a", 0.5477, 0, 0.7915], ["O", "2a", 0.6287, 0, 0.3742], ["O", "2a", 0.6715, 0, 0.1816], ["O", "2a", 0.7153, 0, 0.9959], ["O", "2a", 0.7904, 0, 0.559], ["O", "2a", 0.8199, 0, 0.3586], ["O", "2a", 0.8718, 0, 0.1776], ["O", "2a", 0.8957, 0, 0.9591], ["O", "2a", 0.9689, 0, 0.5671], ["N", "2a", 0.0923, 0, 0.969], ["N", "2a", 0.7481, 0, 0.7832], ["N", "2a", 0.9438, 0, 0.7915]], "relaxed_in": "r²SCAN", "starting_structure": "a calculated one from the Materials Project"}, "ground_state": {"method": "r²SCAN", "program": "dft", "energy_above_hull_meV_per_atom": 9, "magnetic_order": "none"}, "run_times": {"this_property": ["r²SCAN relaxation in a fixed cell for the elastic constants, 9 runs (30 atoms, 48 k-points): from 36 s (5 steps) to 99 s (10 steps) on 16 vCPUs (AMD EPYC), summing to 8.6 min."]}}